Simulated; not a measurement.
{"formula": "Fe2Ti3Sn(PO4)6", "space_group": "P1", "property": "band gap", "method": {"name": "HSE06, without phonons or spin–orbit coupling, but for the values that name the coupling", "program": "dft", "known_error": "In our tests on 44 magnetic insulators of 3d metals, HSE06 missed the measured gap, mostly an edge of absorption, by 0.7 eV on average, and was usually too wide."}, "notes": ["HSE06 can hold up moments and open a false gap in a compound that is really a metal, as many with one d electron or a mixed valence are.", "That is with the moments along c, and is only an estimate, since a magnet's band edges may be other states in the two methods.", "Coordinates of k are in the reciprocal axes of the conventional cell.", "The remaining notes are on the crystal's structure and ground state.", "r²SCAN+U can choose the wrong magnetic order, or give one to a crystal that really has none.", "With a U, an order of the d orbitals can distort a crystal far more than it really does."], "caution": "The crystal's structure or ground state is in some doubt; see the notes after the results.", "structure": {"cell": {"a": 8.495, "b": 8.571, "c": 8.576, "alpha": 60.71, "beta": 60.97, "gamma": 60.93}, "sites": [["Fe", "1a", 0, 0, 0], ["Fe", "1a", 0.4957, 0.4971, 0.4975], ["Ti", "1a", 0.146, 0.1478, 0.1482], ["Ti", "1a", 0.3591, 0.3586, 0.358], ["Ti", "1a", 0.8587, 0.8588, 0.8596], ["Sn", "1a", 0.6447, 0.6452, 0.6457], ["P", "1a", 0.0486, 0.4544, 0.7582], ["P", "1a", 0.2539, 0.9585, 0.5453], ["P", "1a", 0.4513, 0.7589, 0.0461], ["P", "1a", 0.5465, 0.2538, 0.9601], ["P", "1a", 0.7584, 0.0468, 0.4531], ["P", "1a", 0.9564, 0.5438, 0.2553], ["O", "1a", 0.0032, 0.6106, 0.8228], ["O", "1a", 0.004, 0.3824, 0.1912], ["O", "1a", 0.0687, 0.2596, 0.917], ["O", "1a", 0.0957, 0.9399, 0.7375], ["O", "1a", 0.1057, 0.5036, 0.3291], ["O", "1a", 0.1894, 0.0059, 0.3833], ["O", "1a", 0.241, 0.4424, 0.5954], ["O", "1a", 0.2537, 0.9171, 0.0662], ["O", "1a", 0.3265, 0.1078, 0.5054], ["O", "1a", 0.3849, 0.1876, 0.0075], ["O", "1a", 0.4127, 0.7611, 0.555], ["O", "1a", 0.4409, 0.5952, 0.2355], ["O", "1a", 0.4822, 0.7015, 0.8871], ["O", "1a", 0.506, 0.3257, 0.109], ["O", "1a", 0.5542, 0.413, 0.7636], ["O", "1a", 0.5963, 0.2381, 0.4381], ["O", "1a", 0.6067, 0.8268, 0.002], ["O", "1a", 0.7008, 0.8877, 0.4823], ["O", "1a", 0.7409, 0.0957, 0.9429], ["O", "1a", 0.7577, 0.5524, 0.4144], ["O", "1a", 0.8235, 0.0025, 0.6095], ["O", "1a", 0.8903, 0.4833, 0.6983], ["O", "1a", 0.9174, 0.0679, 0.2578], ["O", "1a", 0.9398, 0.7354, 0.0967]], "relaxed_in": "r²SCAN+U (U = 2.5 eV on Fe and 1.4 eV on Ti)", "starting_structure": "a calculated one from the Materials Project"}, "values": {"band_gap_eV": 1.41, "gap_type": "direct", "valence_top_at": "zone-boundary point k = (0.5, 0.5, 0)", "conduction_bottom_at": "zone-boundary point k = (0.5, 0.5, 0)", "least_direct_gap_eV": 1.41, "band_gap_with_spin_orbit_eV": 1.41, "sizes_of_the_largest_moments_within_atomic_spheres_μB": {"Fe": 3.53, "Ti": 0.68}}, "ground_state": {"method": "r²SCAN+U", "program": "dft", "energy_above_hull_meV_per_atom": 30, "band_gap_eV": 0.6, "band_gap_with_spin_orbit_eV": 0.6, "magnetic_order": "ferrimagnetic", "kind_of_order_is_decided_in_this_method": false}, "notes_on_the_results": {"notes": ["Both edges belong to the minority spin.", "The valence bands are as high at the zone-boundary point k = (0, 0.5, 0.5), to within 0.01 eV.", "The conduction bands are as low at the zone-boundary point k = (0.5, 0.5, 0.5), to within 0.01 eV.", "Spin–orbit coupling doesn't change the gap in r²SCAN+U on this structure, and so is taken not to change HSE06's.", "The remaining notes are on the crystal's structure and ground state.", "The crystal's structure is within 0.1 Å of space group R3.", "The crystal's relaxation began in space group R3 with 36 atoms in the primitive cell, and didn't keep that symmetry.", "The magnetic order is undecided, since the lowest states are too close to rank with confidence."]}, "run_times": {"this_property": ["HSE06 single point with band energies (36 atoms, 3×3×3 k-mesh, bands at 9 k-points, spin-polarised): 3.2 min on 32 vCPUs (AMD EPYC)."]}}